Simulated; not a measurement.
{"formula": "C14H14INO", "space_group": "P2_1", "property": "Bader charges", "method": {"name": "r²SCAN+rVV10, with Bader's analysis of the density", "program": "our DFT code", "known_error": "In our tests on over 100 crystals, our DFT code's and VASP's mean charges of an element differed by 0.01 e in the median, and by about 0.3 e at most, in perchlorates, where our DFT code's match a calculation with all the electrons."}, "notes": ["Sites are numbered by element in the order of the structure's list, and are given only where an element's atoms differ by 0.05 e or more.", "A Bader charge is not an oxidation state: in a salt it's usually smaller, and in an alloy it also counts how the atoms share the space.", "Our own script averages the atoms' charges, and gives any maximum of the density on a bond between two like atoms of a non-metal or metalloid to those atoms.", "The values leave out spin–orbit coupling.", "The remaining notes are on the crystal's structure and ground state.", "In a crystal of molecules, the gap in r²SCAN+rVV10 was typically 35 to 45% narrower than by G₀W₀ in our tests."], "structure": {"cell": {"a": 6.901, "b": 8.353, "c": 11.146, "beta": 106.01}, "sites": [["C", "2a", 0.0146, 0.0049, 0.1547], ["C", "2a", 0.0142, 0.5306, 0.0812], ["C", "2a", 0.0491, 0.4435, 0.6436], ["C", "2a", 0.035, 0.5, 0.3001], ["C", "2a", 0.0909, 0.4821, 0.974], ["C", "2a", 0.1075, 0.44, 0.7735], ["C", "2a", 0.1472, 0.9001, 0.7704], ["C", "2a", 0.1333, 0.0158, 0.4156], ["C", "2a", 0.1781, 0.9392, 0.9094], ["C", "2a", 0.168, 0.5085, 0.2112], ["C", "2a", 0.2002, 0.075, 0.2156], ["C", "2a", 0.2543, 0.0805, 0.3447], ["C", "2a", 0.2686, 0.4065, 0.9746], ["C", "2a", 0.308, 0.6473, 0.2308], ["H", "2a", 0.0251, 0.1585, 0.9294], ["H", "2a", -0.0115, 0.6214, 0.3172], ["H", "2a", 0.1444, 0.3938, 0.5901], ["H", "2a", 0.1139, 0.7731, 0.7532], ["H", "2a", 0.1155, 0.4486, 0.39], ["H", "2a", 0.1986, 0.8303, 0.966], ["H", "2a", 0.1818, 0.0237, 0.5165], ["H", "2a", 0.2812, 0.9271, 0.7404], ["H", "2a", 0.252, 0.3973, 0.2129], ["H", "2a", 0.2505, 0.759, 0.2623], ["H", "2a", 0.3109, 1.0145, 0.9455], ["H", "2a", 0.2973, 0.1237, 0.163], ["H", "2a", 0.3853, 0.314, 0.83], ["H", "2a", 0.3924, 0.3709, 0.0526], ["O", "2a", 0.4696, 0.6468, 0.2065], ["N", "2a", 0.2791, 0.3817, 0.8547], ["I", "2a", 0.4769, 0.698, 0.5608]], "relaxed_in": "r²SCAN+rVV10", "starting_structure": "a measured one from the Crystallography Open Database"}, "values": {"mean_charges_e": {"C": 0.11, "H": 0.07, "O": -1.21, "N": -1.36, "I": 0.09}, "charges_of_unlike_sites_e": {"C1": -0.03, "C2": 0.04, "C3": -0.02, "C4": 0.01, "C5": 0.0, "C6": 0.42, "C7": 0.01, "C8": -0.02, "C9": 0.0, "C10": 0.0, "C11": 0.0, "C12": -0.28, "C13": 0.37, "C14": 0.99, "H1": 0.02, "H2": 0.0, "H3": 0.07, "H4": 0.01, "H5": 0.01, "H6": 0.01, "H7": 0.06, "H8": 0.03, "H9": 0.03, "H10": 0.06, "H11": 0.01, "H12": 0.06, "H13": 0.52, "H14": 0.09}, "mean_basin_volumes_Å3": {"C": 9.4, "H": 6.3, "O": 19.0, "N": 15.5, "I": 46.7}}, "ground_state": {"method": "r²SCAN+rVV10", "program": "our DFT code", "energy_above_hull_meV_per_atom": 206, "magnetic_order": "none"}, "notes_on_the_results": {"notes": ["The basins leave out 2% of the cell, where the density is under 0.001 electrons per bohr³.", "The remaining notes are on the crystal's structure and ground state.", "Its volume ends 8% smaller than in the measured structure from which it began. The calculation leaves out thermal and zero-point expansion."]}, "run_times": {"this_property": ["Our DFT code, r²SCAN+rVV10 single point with Bader charges (62 atoms, 72 k-points): 60 s on 16 vCPUs (Intel Xeon)."]}}